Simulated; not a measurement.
{"formula": "C5H4Br2S4", "space_group": "P2_1/c", "property": "effective masses", "method": {"name": "r²SCAN+rVV10 without spin–orbit coupling or phonons, as the bare bands' conductivity masses, averaged over each edge's carriers at 300 K", "program": "The DFT code and BoltzTraP2 26.3.1"}, "notes": ["A carrier's mass is the harmonic mean over directions.", "The distance to the next band is the least at one k-point, among the states within 0.1 eV of the edge.", "Coordinates of k are in the reciprocal axes of the conventional cell.", "The remaining notes are on the crystal's structure and ground state.", "In a crystal of molecules, the gap in r²SCAN+rVV10 was typically 35 to 45% narrower than by G₀W₀ in our tests."], "values": {"electron_mass_mₑ": 7.7, "electron_masses_by_direction_mₑ": {"at 2° from [10−1]": 4.5, "along b": 11, "at 20° from the normal to the bc plane": 13}, "electron_density_of_states_mass_mₑ": 7.3, "effective_density_of_conduction_states_at_300_K_per_cm3": 4.9e+20, "conduction_bottom_at": "near k = (0.35, 0.08, −0.42)", "distance_to_the_next_conduction_band_eV": 0.0, "hole_mass_mₑ": 5.2, "hole_masses_by_direction_mₑ": {"at 11° from a": 3.3, "at 11° from the normal to the ab plane": 4.8, "along b": 16}, "hole_density_of_states_mass_mₑ": 6.9, "effective_density_of_valence_states_at_300_K_per_cm3": 4.5e+20, "valence_top_at": "zone-boundary point k = (0.5, 0, 0)", "distance_to_the_next_valence_band_eV": 0.0}, "structure": {"cell": {"a": 4.686, "b": 19.839, "c": 10.661, "beta": 96.66}, "sites": [["C", "4e", 0.0238, 0.0599, 0.1462], ["C", "4e", 0.0324, 0.1125, 0.3863], ["C", "4e", 0.0672, 0.1792, 0.4121], ["C", "4e", 0.1219, 0.1249, 0.0931], ["C", "4e", 0.4381, 0.1204, 0.578], ["H", "4e", 0.0572, 0.6558, 0.4478], ["H", "4e", 0.1151, 0.5314, 0.4239], ["H", "4e", 0.2012, 0.0276, 0.185], ["H", "4e", 0.2653, 0.1535, 0.161], ["S", "4e", 0.2095, 0.5763, 0.2312], ["S", "4e", 0.2526, 0.0596, 0.4862], ["S", "4e", 0.3004, 0.6048, 0.8078], ["S", "4e", 0.3195, 0.2012, 0.5367], ["Br", "4e", 0.1214, 0.7509, 0.1786], ["Br", "4e", 0.3491, 0.1057, 0.9522]], "relaxed_in": "r²SCAN+rVV10", "starting_structure": "a measured one from the Crystallography Open Database"}, "ground_state": {"method": "r²SCAN+rVV10", "program": "dft", "energy_above_hull_meV_per_atom": 208, "magnetic_order": "none"}, "notes_on_the_results": {"notes": ["The remaining notes are on the crystal's structure and ground state.", "Its volume ends 6% smaller than in the measured structure from which it began. The calculation leaves out thermal and zero-point expansion."], "on_the_method": {"known_error": "We have no test on crystals of molecules or on bands as narrow as its electrons' and holes', whose masses depend strongly on the functional, and whose real carriers often hop as small polarons."}}, "run_times": {"this_property": ["r²SCAN+rVV10 single point with band energies, 6 runs (60 atoms, 10 k-points): from 20 s (bands at 2 k-points) to 2.6 min (bands at 320 k-points) on 16 vCPUs (Intel Xeon), summing to 10 min.", "BoltzTraP2, band interpolation and Boltzmann transport (60 atoms, 12 bands, 313 irreducible k-points): 3 s on 4 vCPUs (Intel Xeon).", "Together these used 2.7 vCPU-hours."]}}